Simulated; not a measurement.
{"formula": "YAg2ScO4", "space_group": "P-3m1", "property": "lattice thermal conductivity", "of": {"temperature_K": 300}, "method": {"name": "the phonons' Boltzmann equation with three-phonon, four-phonon and isotope scattering, and wave-like tunnelling between branches, on forces from r²SCAN", "program": "The DFT code, phono3py 4.13 and FourPhonon 1.3, with our own scripts for the force constants", "known_error": "In our test of r²SCAN near 300 K on 44 crystals that are bonded in three dimensions, it lay typically 13% above single crystals' measured values and 50% above polycrystals', and one in ten was off by a factor of 2."}, "notes": ["Y and Sc are ordered here on sites with like surroundings, over which a real sample may mix them at random. The conductivity is the ordered model's. Scattering by disorder is left out, so the disordered alloy's may be several times lower, above all where it mixes unlike masses.", "The conductivity is a mean over directions, for the perfect lattice as it is at 0 K, whether or not that survives to this temperature.", "The force constants were fitted to the forces in 108 randomly displaced supercells, with Born charges found by perturbation theory with r²SCAN.", "The strongest bonds set the cubic forces' share, which says little of a loosely held atom.", "The carriers' medians are weighted by the heat that each mode carries, and that of the free path needn't be the product of the other two. These medians follow whichever modes still carry the heat, so more scattering can raise them.", "Branches are counted from the lowest at each wavevector.", "The phonons' mesh has 1,445 wavevectors, and a listed mode's share of the heat is that of all its equivalent wavevectors together. The modes nearest Γ also stand for the longer waves that the mesh misses, so their shares, and those of the lowest frequencies, depend on the mesh. The four-phonon rates are sampled at random, so the lifetime and share of a mode that is scattered mostly that way can be far off.", "Tunnelling between branches is in the conductivity, and is left out of the shares of the heat and of the medians.", "An element's sites are numbered in the order in which the structure lists them.", "Wavevectors q are in the reciprocal axes of the conventional cell.", "The remaining notes are on the crystal's structure and ground state.", "r²SCAN puts Cu's and Ag's filled d levels too high, so such a compound's gap is typically 0.8 to 1.5 eV too narrow, and can close."], "caution": "Some of these results are doubtful; see the notes after them.", "structure": {"cell": {"a": 3.357, "c": 12.421}, "sites": [["Ag", "2d", "1/3", "2/3", 0.2561], ["Y", "1a", 0, 0, 0], ["Sc", "1b", 0, 0, 0.5], ["O", "2d", "1/3", "2/3", 0.0898], ["O", "2d", "1/3", "2/3", 0.4225]], "relaxed_in": "r²SCAN", "starting_structure": "a calculated one from the Open Quantum Materials Database"}, "values": {"conductivity_W_per_m_K": 10, "conductivity_by_axis_W_per_m_K": {"a": 8.7, "b": 8.7, "c": 14}, "isotopically_pure_conductivity_W_per_m_K": 10, "conductivity_in_100_nm_grains_W_per_m_K": 6.8, "conductivity_by_axis_within_one_100_nm_grain_W_per_m_K": {"a": 6.3, "b": 6.3, "c": 7.8}, "frequency_below_which_heat_is_carried_in_100_nm_grains_cm-1": {"50%": 113, "90%": 265}, "percent_of_heat_by_the_lowest_three_branches_in_100_nm_grains": 17, "lattice_thermal_diffusivity_mm2_per_s": 4.6, "isochoric_heat_capacity_MJ_per_m3_K": 2.25, "heat_carriers": {"median_free_path_nm": 30, "median_speed_km_per_s": 3.2, "median_lifetime_ps": 12, "percent_of_heat_capacity_that_carries_half_the_heat": 2.1}, "frequency_below_which_heat_is_carried_cm-1": {"50%": 79, "90%": 229}, "percent_of_heat_by_frequency_cm-1": {"0 to 50": 36, "50 to 100": 24, "100 to 150": 16, "150 to 200": 9, "200 to 250": 7, "250 to 300": 4, "over 300": 5}, "percent_of_heat_by_branch": {"1": 14, "2": 9, "3": 4, "4": 7, "5": 21, "6": 8, "7 to 24": 37}, "modes_that_carry_the_most_heat": [{"branch": 5, "at": "q = (0, 0, 1/5)", "equivalent_wavevectors": 2, "frequency_cm-1": 39, "speed_km_per_s": 7.2, "lifetime_ps": 130, "percent_of_heat": 5.2}, {"branch": 4, "at": "q = (1/17, 0, 1/5)", "equivalent_wavevectors": 6, "frequency_cm-1": 45, "speed_km_per_s": 5.4, "lifetime_ps": 42, "percent_of_heat": 2.8}, {"branch": 1, "at": "q = (1/17, 0, 0)", "equivalent_wavevectors": 6, "frequency_cm-1": 9, "speed_km_per_s": 1.5, "lifetime_ps": 470, "percent_of_heat": 2.7}, {"branch": 2, "at": "q = (1/17, 0, 0)", "equivalent_wavevectors": 6, "frequency_cm-1": 21, "speed_km_per_s": 2.9, "lifetime_ps": 70, "percent_of_heat": 1.6}, {"branch": 1, "at": "q = (1/17, 0, 1/5)", "equivalent_wavevectors": 6, "frequency_cm-1": 23, "speed_km_per_s": 2.9, "lifetime_ps": 84, "percent_of_heat": 1.6}, {"branch": 2, "at": "q = (1/17, 1/17, 1/5)", "equivalent_wavevectors": 12, "frequency_cm-1": 36, "speed_km_per_s": 3.1, "lifetime_ps": 42, "percent_of_heat": 1.5}, {"branch": 1, "at": "q = (1/17, 0, 2/5)", "equivalent_wavevectors": 6, "frequency_cm-1": 28, "speed_km_per_s": 2.8, "lifetime_ps": 110, "percent_of_heat": 1.4}, {"branch": 1, "at": "q = (2/17, 0, 1/5)", "equivalent_wavevectors": 6, "frequency_cm-1": 38, "speed_km_per_s": 4.1, "lifetime_ps": 49, "percent_of_heat": 1.4}], "heat_capacity_weighted_anharmonic_linewidth_percent_of_frequency": 2.9, "that_linewidth_without_four_phonon_scattering_percent": 1.6, "cubic_forces_at_classical_thermal_displacements_percent_of_harmonic": 19, "four_phonon_percent_of_heat_carrying_phonons_scattering": 20, "tunnelling_percent_of_conductivity": 3}, "ground_state": {"method": "r²SCAN", "program": "dft", "energy_above_hull_meV_per_atom": 41, "magnetic_order": "none"}, "notes_on_the_results": {"notes": ["The conductivity would be 46% higher without four-phonon scattering, and unchanged in the relaxation-time approximation. The rise without four-phonon scattering is more than those collisions' share suggests, partly since it rests on modes with little other scattering, which are sampled coarsely.", "Our own correction for the longest sound waves, which phono3py's mesh samples poorly, gives 8% of the conductivity.", "The grains' walls are taken to scatter every phonon. The conductivity in grains includes 0.29 W/(m K) of tunnelling, which was calculated again with the walls' scattering added to the modes' widths. The values by axis within one grain include tunnelling.", "By the fitted force constants, the lowest optical mode at Γ is 35 cm⁻¹, moving the atoms mostly perpendicular to c, with 39% of its kinetic energy on Y, 32% on O (18% on O2 and 13% on O1) and 28% on Sc; and the lowest mode of the waves that double the cell, at A, is 19 cm⁻¹, moving the atoms mostly perpendicular to c, with 49% of its kinetic energy on Y, 33% on Ag and 18% on O (18% on O1). Under 40 cm⁻¹ the fit can be off by tens of cm⁻¹, and can hide a weak instability. A mode can be low because its atoms are heavy, so these shares needn't show which atom is held most loosely.", "A separate calculation of its harmonic spectrum, by frozen waves, found no imaginary mode at its own wavevectors."]}, "run_times": {"this_property": ["Drawing of randomly displaced supercells: 1 s on 4 vCPUs (AMD EPYC).", "r²SCAN single point, 110 runs: from 8 s (24 atoms, 9 k-points) to 18 s (40 atoms, 6 k-points) on 4 vCPUs (AMD EPYC), summing to 23 min.", "r²SCAN single point, 2 runs (40 atoms, 12 k-points): 7 s each on 16 vCPUs (AMD EPYC).", "r²SCAN DFPT permittivity and Born charges with their ground state (8 atoms, 98 k-points, further k-points of its own for the field's response): 19 s on 4 vCPUs (AMD EPYC).", "phono3py and FourPhonon, phonon Boltzmann transport with three-phonon scattering and randomly sampled four-phonon processes, after a fit of force constants to given forces (8 atoms, 1,445 three-phonon q-points): 5.3 min on 16 vCPUs (Intel Xeon).", "Together these used 3.1 vCPU-hours."]}}